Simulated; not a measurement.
{"film": "amorphous Ga–Zn oxide (Ga:Zn = 5:1)", "defect": "one added H", "method": "Plane-wave PAW DFT in VASP 6.6.1, with the potentials In_d, Ga_d_GW, Zn, O and H, at 450 eV, in a periodic amorphous cell of about 72 metal atoms, made self-consistent at the one k-point (¼, ¼, ¼). Each run begins with a rough one in PBEsol, which in a charged cell gives a BRMIX warning, as it starts from neutral atoms. Every run is a single point at a structure that r²SCAN relaxed in our DFT code, in a cell that a learned potential had quenched. A defect's structure is a minimum from a search about one site. It needn't be the lowest there, nor its charge the stable one. The cell has one defect for about 100 O, and a uniform background cancels any charge. Its O are matched to the perfect film's by the least movement, which also names any vacant site, and a distance from the defect is from the nearest of that site and its H. r²SCAN and LAK are meta-GGAs, and HSE06 is a screened hybrid. A shift is a core electron's binding energy, as XPS sees it, less its element's mean in the perfect cell. An initial-state shift has no hole, and is that of the depth of r²SCAN's 1s level, for the metals too. A shift with the hole comes from the cost in total energy of taking an electron from one atom's O 1s, In 3d, Ga 2p or Zn 2p shell and out of the cell, while the valence electrons relax, without spin, and the atoms and the other core electrons are held. That cost less the 1s level's depth is set against its mean over eight O, or two atoms of that metal, drawn at random from the perfect cell, and the difference is added to the initial-state shift. A defect's cell is aligned with the perfect one on the levels of the half of the atoms that lie furthest from the defect. The atoms described are any hydroxyl's O, the nearest metal to any H on metal and, where electrons are trapped, the nearby metal or pair of metals whose spheres gain most s electrons in r²SCAN. Beside an H, those must also match the metals that hold the electrons in our DFT code. If that leaves no O or no metal, the most changed one is added, which is that within 4 Å whose 1s level the defect moves most, up or down. In, Ga and Zn count as bonded to O within 2.65, 2.35 and 2.5 Å, and to H within 2.45, 2.2 and 2.25, and H to O within 1.3.", "film's_making": "The film is modelled by 8 cubic, periodic and stoichiometric cells of 174 atoms, with no surface and no hydrogen of their own. A learned potential cooled each from a melt, at 10 K/ps from 1,900 to 700 K, at no pressure. r²SCAN relaxed the cells to zero pressure, though a cube keeps a shear stress of about 1 GPa, and aged them: it put a vacancy (neutral, and +2) or a proton at each O, or a hydride beside each metal atom, relaxed, undid that and relaxed again, and kept any form that was over 0.04 eV lower with no O–O or metal–metal bond. A wider search can still find lower ones. A sputtered or ALD film isn't made so, and its structure may differ.", "known_errors": "An initial-state shift can have the wrong sign beside a defect: in our first 450 or so defects, r²SCAN's hole added 0.4 to 1.0 eV at a hydroxyl, and took 0.3 to 1.0 eV from a metal with trapped electrons, 0.2 ± 0.1 from a hydride's metal and 0.1 ± 0.2 from an O beside a vacancy. Beside a charged defect that was alone, with no free carriers, the shifts would be roughly 0.2 eV higher for each positive charge and lower for each negative one, which can be 100% of them, and that isn't added. The few drawn atoms leave the zero of the shifts with a hole unsure by about 0.04 eV, or 8% of a shift of 0.5 eV. In five defects' cells, a cutoff of 600 eV or four k-points moved r²SCAN's shifts by at most 0.01 eV, or 2% of their mean size. Between gases, such shifts were within about 5% of those of PySCF with all electrons, though each metal had only two or three gases. No larger cell was tried, and no second code has repeated a film.", "lab_check": "Against hydroxyls' measured O 1s shifts in eight crystalline hydroxides and oxyhydroxides, r²SCAN's were 14% (0.16 eV) off on average, mostly too small, which passes our bar of 25%. LAK's and HSE06's were 12% off. In amorphous InGaZnO₄, ZnGa₂O₄ and ZnAl₂O₄, seven separations of O 1s from a metal's line, less the same in that metal's own oxide, were 92% (0.23 eV) off in r²SCAN, which misses that bar, though the sources themselves scatter by 0.1 to 0.3 eV. The shifts of metal–metal bonds in GaSe and InSe had the right sign and were 33% too small, but are too few for a test. No shift at a vacancy or a hydride was checked.", "series": "XPS shifts: added H atoms in amorphous Ga–Zn oxide (Ga:Zn = 5:1)", "cell": {"name": "cell 1, site 122", "atoms_with_no_defect": "Ga60 Zn12 O102", "side_Å": 12.77, "film's_density_g/cm³": 5.2}, "charge": "+1", "hydrogen_is": "a hydroxyl", "atoms_within_4_Å_of_the_defect_or_described_below,_by_their_numbers_in_this_cell,_xyz_in_Å": "H 174: 0.00 0.00 0.00; O 159: 0.05 -0.55 0.80; O 135: -0.47 1.41 -1.73; O 122: -2.36 -0.04 -0.24; O 134: 2.23 -0.49 -0.81; Ga 12: 1.64 -1.86 0.23; Zn 71: 1.46 0.87 -1.86; Ga 0: -1.92 -0.94 1.33; O 102: 0.08 2.18 1.27; Zn 64: -1.52 2.03 0.01; Ga 7: 0.30 0.75 2.43; Zn 61: -1.49 -0.07 -2.62; O 97: -0.45 -1.66 -2.48; O 139: -1.30 -0.13 2.99; O 162: 0.63 -3.27 -0.51; O 160: 1.24 -2.69 1.89; O 116: -1.52 -2.56 2.20; O 107: 1.78 -0.02 3.28; Ga 58: -0.33 -3.61 1.18; O 108: 2.51 2.45 -1.56; Ga 22: -0.90 -3.31 -1.72; O 78: 1.41 0.00 -3.62; O 77: -2.75 2.32 1.62", "about_this_form": ["The film doesn't go back once this defect is undone, so its changes include a lasting rearrangement."], "atoms": [{"line": "O 1s of atom 159", "is": "a hydroxyl's O", "neighbours_(and_how_many_O_each_metal_has)": "Ga at 2.08 Å (5 O), Ga at 2.10 Å (5 O), Ga at 2.14 Å (5 O); H at 0.970 Å", "from_the_defect_Å": 0.97, "in_the_perfect_film": "Ga at 1.95 Å (5 O), Ga at 1.97 Å (5 O), Ga at 2.09 Å (5 O), Zn at 2.21 Å (5 O)", "moved_from_there_Å": 0.17, "initial-state_shift_in_r²SCAN_eV": 1.11, "of_which_the_change_from_the_perfect_film_eV": 1.01, "shift_with_the_hole_eV": {"r²SCAN": 1.57, "LAK": 1.7, "HSE06": 1.57}}, {"line": "Zn 2p of atom 71", "is": "the most changed metal within 4 Å", "neighbours": "O at 1.88, 1.92, 1.97 and 2.00 Å; nearest metal Ga at 3.00 Å", "from_the_defect_Å": 2.52, "in_the_perfect_film": "O at 1.96, 1.97, 2.03, 2.21 and 2.26 Å; nearest metal Zn at 2.89 Å", "moved_from_there_Å": 1.35, "initial-state_shift_in_r²SCAN_eV": -0.47, "of_which_the_change_from_the_perfect_film_eV": -0.57, "shift_with_the_hole_eV": {"r²SCAN": -0.55, "LAK": -0.57, "HSE06": -0.56}}], "other_atoms_within_4_Å": {"columns": "the atom (and its neighbours), its distance from the defect in Å, its initial-state shift in r²SCAN, and the change in that from the perfect film, in eV", "rows": ["O 135 (GaZn3) 2.28 0.14 0.05", "O 122 (Ga2Zn, was Ga2Zn2) 2.38 0.26 -0.04", "O 134 (Ga2Zn, was Ga3Zn) 2.42 -0.69 -1.12", "Ga 12 (5 O) 2.49 -0.35 -0.23", "Ga 0 (5 O) 2.52 0.47 -0.08", "O 102 (Ga2Zn, was Ga2Zn2) 2.52 0.08 -0.29", "Zn 64 (5 O) 2.54 -0.07 -0.10", "Ga 7 (5 O) 2.56 0.13 0.18", "Zn 61 (4 O, was 5 O) 3.02 0.01 0.01", "O 97 (Ga2Zn) 3.02 -0.43 -0.26", "O 139 (Ga4) 3.26 0.34 0.02", "O 162 (Ga3) 3.37 0.04 0.00", "O 160 (Ga3) 3.52 -0.18 0.07", "O 116 (Ga3) 3.70 0.16 0.04", "O 107 (Ga3) 3.73 0.50 0.18", "Ga 58 (5 O) 3.81 0.04 -0.05", "O 108 (Ga2Zn) 3.84 -0.60 -0.25", "Ga 22 (5 O) 3.84 0.12 0.10", "O 78 (Ga2Zn, was Ga3) 3.89 -0.32 0.06", "O 77 (Ga2Zn) 3.95 0.05 -0.14"]}, "initial-state_shifts_in_r²SCAN_of_the_cell's_101_O_other_than_a_hydroxyl's": {"mean_change_from_the_perfect_film_of_the_13_within_4_Å_eV": -0.13, "greatest_eV": {"here": 1.07, "at_the_same_sites_in_the_perfect_film": 0.94}, "number_over_+0.8_eV": {"here": 3, "at_the_same_sites_in_the_perfect_film": 3}}, "rough_addition_to_the_shifts_beside_the_defect_if_it_were_alone,_with_no_background_or_free_carriers,_as_a_point_charge_in_the_film's_calculated_static_permittivity_eV": 0.24, "mean_seconds_for_one_hole_on_16_vCPUs,_with_the_last_two_starting_from_r²SCAN's_orbitals": {"the start in PBEsol": 210, "r²SCAN": 255, "LAK": 224, "HSE06": 2343}, "run_times": ["r²SCAN ground state, with core levels and field gradients, in VASP, 2 runs (174 to 175 atoms): 551 to 720 s each on 16 vCPUs (AMD EPYC, Intel Xeon).", "single points with a core hole in r²SCAN, then LAK, then HSE06, in VASP, 2 runs (175 atoms): 2,626 to 3,441 s each on 16 vCPUs (Intel Xeon).", "LAK ground state, with core levels and field gradients, in VASP (175 atoms): 727 s on 16 vCPUs (AMD EPYC).", "HSE06 ground state, with core levels and field gradients, in VASP (175 atoms): 4,148 s on 16 vCPUs (AMD EPYC)."]}